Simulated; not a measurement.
{"fragment": "SiBr2I", "formula": "SiBr2I", "face": "TiSi(210)", "about": "Part of a network of reactions for the thermal atomic layer deposition of TiSi on itself. The slab was cut from the crystal at rev-vdW-DF2's lattice (a = 6.520, b = 3.632, c = 4.994 Å), and is 8.2 Å thick, with its lowest 56% of atoms held and Si outermost. In rev-vdW-DF2 it had the lowest surface energy of 38 endings of 9 low-index faces that aren't polar, each in its smallest cell, at chemical potentials midway between those of the film's equilibria with its two neighbouring solids. In rev-vdW-DF2's tests of this slab with Cl, CO and an adatom, a finer k-mesh than the energies' moved an energy of adsorption by up to 0.005 eV (0.3%), a wider cell (where the site was the same) by 0.006 eV (0.4%), and more held layers by 0.03 eV (1.6%), where the percentages are of those energies' mean size.", "method": "Plane-wave PAW DFT. rev-vdW-DF2 made the structures and vibrations, from starts that learned potentials proposed, and r²SCAN+rVV10, optB88-vdW and RPBE are single points on those structures. optB88-vdW is close kin to rev-vdW-DF2, so their agreement shows little, and RPBE has no dispersion, so it binds large fragments too weakly. A star marks what is adsorbed. Each fragment is alone in its cell on a clean face, where a film that grows is crowded and rough. Energies are electronic, with no zero-point energy unless they say so. The slab is Ti32Si32, with its lowest 36 atoms held, in a cell of 0.97 nm² by 25 Å, with a dipole correction. Its k-mesh is 2×2 shifted for structures and 3×3 shifted for energies, which are extrapolated from a Gaussian smearing of 0.2 eV. Each energy had a search for lower electronic states. rev-vdW-DF2's also tested for a magnet, and the other methods have spin only where it found one. Free molecules and solids were relaxed in rev-vdW-DF2 too, in cells and meshes of their own, and each method has one cutoff for them and the slab. Atoms count as bonded within 1.22 times the sum of their covalent radii plus 0.1 Å, and hollows of different stacking aren't told apart. Wavenumbers are with the slab held still, so by the reduced mass the stretch of a bond to one of its atoms is too low, by up to about half where that atom is much the lighter.", "search": "The learned potential PET-MAD relaxed 112 starts, which were made by docking it at random sites. It then tried 64 changes to the lowest. Another learned potential relaxed 144 more starts. DFT relaxed 5 of the proposed structures.", "known_errors": ["Against 9 binding energies of H, O and small molecules on Ru, Rh and Ir, derived from measurements, the mean absolute error was 0.33 eV (29% of the mean size) in rev-vdW-DF2, 0.49 (43%) in r²SCAN+rVV10, 0.33 (29%) in optB88-vdW and 0.29 (25%) in RPBE. In rev-vdW-DF2, all of them were too strong. RPBE's error is mostly that of NH₃ and two alkanes, which it binds too weakly or not at all. In rev-vdW-DF2, 7 differences between them of over 0.2 eV (0.61 on average) were 25% off, and 100% had the right sign. So rev-vdW-DF2 missed our pass mark (0.2 eV and 25%, with differences under 50% off and 85% right in sign). Trends between faces are barely tested. No measured case had a halogen, a precursor or a large ligand, or was on Mo or a compound.", "A random 75 early fragments were searched again, about three times as hard and from another seed. In rev-vdW-DF2 that found a state over 0.1 eV lower (3% of a mean formation energy) in 6 of them, by at most 0.8 eV. The larger ones among them had had about 50 to 65 starts on PET-MAD, where later ones have 112."], "first_starts_that_became_something_else_on_PET-MAD": {"SiBr2* + I*": 33, "SiBrI* + Br*": 9, "SiBr* + Br* + I*": 2, "2 Br* + I* + Si*": 1}, "formation_energy_eV": {"reaction": "2 HBr(g) + SiH4(g) + HI(g) → SiBr2I* + 3.5 H2(g)", "rev-vdW-DF2": -4.32, "r²SCAN+rVV10": -4.27, "optB88-vdW": -4.4, "RPBE": -2.84, "range": "1.56 eV, 39% of their mean size (0.13 eV without RPBE)", "signs": "agree"}, "in_rev-vdW-DF2": {"bonded": "Si to 1 Ti; Br to 1 Ti; I to 1 Ti", "bonds_to_the_slab_Å": {"Si2–Ti(s)": [2.5], "Br3–Ti(s)": [2.64], "I4–Ti(s)": [2.88]}, "own_bonds_Å": {"Br1–Si2": 2.28, "Si2–Br3": 2.48, "Si2–I4": 2.73}, "bader_charge_e": -0.72, "bader_charges_e": {"Br1": -0.63, "Si2": 0.89, "Br3": -0.57, "I4": -0.41}, "work_function_eV": {"clean": 4.59, "with_it": 5.02}, "d_band_centre_of_the_bonded_atoms_when_clean_eV": 1.03, "largest_move_of_a_slab_atom_Å": 0.19, "wavenumbers_cm-1": "29 35 40 61 78 87 95 117 125 199 261 385", "poses_and_their_eV_above_it_on_the_structures_mesh": [["Si to 1 Ti; Br to 1 Ti; I to 1 Ti", 0.0], ["Br to 1 Ti; Si to 1 Ti; I to 1 Ti", 0.02]], "structure_Å": "Br1 0.00 0.00 3.30; Si2 -1.25 -0.92 1.63; Br3 -3.50 -0.17 2.34; I4 -1.61 -3.46 2.57; Ti(s) -0.82 -0.83 -0.83; Ti(s) -3.68 0.42 -0.23; Ti(s) -1.43 -3.99 -0.26"}, "doubts": ["Some of these results are doubtful; see the notes after them."], "notes_on_the_results": {"doubts": ["In DFT 3 of its 5 starts didn't stay whole, and the lowest of those became SiBrI* + Br*, so this minimum may be a high and short-lived one, whose energy is no guide to how strongly the face binds it."]}, "run_times": ["a search for a fragment's poses with the learned potential PET-MAD (68 atoms): 323 s on 16 vCPUs (AMD EPYC).", "relaxations with a learned potential, and not DFT (68 atoms): 16 s on one shared H100.", "rev-vdW-DF2 relaxation of a slab, 6 runs (64 to 68 atoms): 36 to 324 s each on 16 vCPUs (AMD EPYC, Intel Xeon).", "rev-vdW-DF2 single point on a slab, with a search for lower electronic states, 3 runs (64 to 68 atoms): 60 to 227 s each on 16 vCPUs (AMD EPYC, Intel Xeon).", "r²SCAN+rVV10 single point on a slab, with a search for lower electronic states, 2 runs (64 to 68 atoms): 90 to 346 s each on 16 vCPUs (AMD EPYC, Intel Xeon).", "optB88-vdW single point on a slab, with a search for lower electronic states, 2 runs (64 to 68 atoms): 28 to 72 s each on 16 vCPUs (AMD EPYC, Intel Xeon).", "RPBE single point on a slab, with a search for lower electronic states, 2 runs (64 to 68 atoms): 32 to 36 s each on 16 vCPUs (Intel Xeon).", "rev-vdW-DF2 force constants of an adsorbate by finite differences in the DFT code (68 atoms): 208 s on 16 vCPUs (AMD EPYC)."]}